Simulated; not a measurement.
{"formula": "YPuS3", "space_group": "Pnma", "property": "electric field gradients and quadrupole couplings", "method": {"name": "r²SCAN", "program": "dft", "known_error": "In our tests on 74 crystals, none a known magnet or with a U, 83 quadrupole couplings lay typically 10% from the measured ones, but small ones can be far off, and in four salts with nearly degenerate d orbitals Fe's Mössbauer splittings were mostly 1.6 to 3 times too large."}, "notes": ["The gradients are for atoms at rest. Vzz is the tensor's principal value of largest size. A coupling is the size of eQVzz/h, for the isotope's tabulated quadrupole moment Q (Stone, IAEA, INDC(NDS)-0833, 2021). A site's number counts its element's sites in the structure's order.", "Spin–orbit coupling is left out, which can move the gradients at and beside Pu. In our tests it moved some heavy elements' by next to nothing, and Bi's in Bi₂Se₃ by over half.", "The gradients are those of the magnetic state, whose order, uneven filling of the orbitals or slight distortion can give a site a gradient or an asymmetry that the structure's symmetry forbids. Where it makes a site's atoms differ, the largest is given. An NQR line leaves out the hyperfine field of that order, which would split it.", "The remaining notes are on the crystal's structure and ground state.", "A partly filled 5f shell has several states in r²SCAN, and a calculation can end in one that is up to 0.1 eV per atom above the lowest, with another gap and another ranking of the magnetic orders.", "r²SCAN puts the filled 5f levels of plutonium too high and the empty ones too low, so the real gap may be much wider than r²SCAN's.", "The ground state's two gaps alone don't show whether spin–orbit coupling has inverted the bands.", "With spin–orbit coupling a gap in r²SCAN is usually too narrow, unless the bands are inverted, so it needn't be nearer the real one than the gap without.", "r²SCAN can choose the wrong magnetic order, or give one to a crystal that really has none."], "caution": "Some of these results are doubtful; see the notes after them.", "structure": {"cell": {"a": 7.425, "b": 3.962, "c": 15.118}, "sites": [["Y", "4c", 0.2366, 0.25, 0.0407], ["Pu", "4c", 0.3669, 0.25, 0.7904], ["S", "4c", 0.1243, 0.25, 0.4331], ["S", "4c", 0.35, 0.25, 0.2185], ["S", "4c", 0.4862, 0.25, 0.6055]], "relaxed_in": "r²SCAN", "starting_structure": "a calculated one from the Alexandria database"}, "values": {"sites": {"Y": {"Vzz_1e21_V_per_m2": -2.87, "asymmetry": 0.78}, "Pu": {"Vzz_1e21_V_per_m2": null}, "S1": {"Vzz_1e21_V_per_m2": -2.7, "asymmetry": 0.56, "Vzz_axis": "towards a neighbouring Y", "isotope": "33S", "quadrupole_coupling_size_MHz": 4.54, "highest_NQR_line_MHz": 2.39}, "S2": {"Vzz_1e21_V_per_m2": 1.84, "asymmetry": 0.85, "Vzz_axis": "along b", "isotope": "33S", "quadrupole_coupling_size_MHz": 3.09, "highest_NQR_line_MHz": 1.72}, "S3": {"Vzz_1e21_V_per_m2": -2.79, "asymmetry": 0.53, "Vzz_axis": "along b", "isotope": "33S", "quadrupole_coupling_size_MHz": 4.68, "highest_NQR_line_MHz": 2.45}}}, "ground_state": {"method": "r²SCAN", "program": "dft", "energy_above_hull_meV_per_atom": 2, "magnetic_order": "ferromagnetic", "kind_of_order_is_decided_in_this_method": false}, "notes_on_the_results": {"notes": ["In 10²¹ V/m², Vzz comes out as +14.5 (asymmetry 0.64) at Pu. That isn't given as a value, since the f shell may be partly filled, and this calculation can't be relied on for which of its orbitals are filled.", "By Löwdin's projections, S1's p orbital along the axis of Vzz holds 1.61 electrons, and the two across it 1.55 each on average; S2's p orbital along the axis of Vzz holds 1.50 electrons, and the two across it 1.53 each on average; S3's p orbital along the axis of Vzz holds 1.62 electrons, and the two across it 1.56 each on average. These counts move charge from anions to cations, so they compare only between sites with like neighbours, and to about 0.03 electron. In our tests an imbalance of under 0.2 electron followed the gradient poorly.", "Where the asymmetry is near 1, Vzz's sign and axis say little.", "The remaining notes are on the crystal's structure and ground state.", "The ground state's moments on plutonium are the spins alone, without the orbital moments that spin–orbit coupling brings. The real moments on plutonium, and their order, may be quite different, or they may vanish.", "The magnetic order is undecided, since the lowest states are too close to rank with confidence.", "The gap depends on the order: in r²SCAN and on the same k-points, another state, with opposed spins and no net moment, has a gap that is 0.13 eV wider."]}, "run_times": {"this_property": ["r²SCAN single point with electric field gradients (20 atoms, 100 k-points, spin-polarised): 80 s on 16 vCPUs (Intel Xeon).", "r²SCAN single point (20 atoms, 100 k-points, spin-polarised): 2.1 min on 16 vCPUs (Intel Xeon).", "Together these used 54 vCPU-minutes."]}}